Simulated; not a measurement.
{"formula": "NbVSb4", "space_group": "Cm", "property": "magnetic moments under pressure", "method": {"name": "r²SCAN, from cells of slightly less and more volume with the shape and atoms relaxed, at 0 K", "program": "dft", "known_error": "In our tests of r²SCAN on three strongly magnetic metals, the net moment's fall with pressure was within 12% of the measured one in two of them, but three times too small in YFe₂, and in 29 crystals whose d ln m/d ln V was 1 or more, another meta-GGA found no magnetic order in half, and typically differed by a factor of two in the rest."}, "notes": ["The values leave out spin–orbit coupling."], "caution": "The crystal's structure or ground state is in some doubt; see the notes after the results.", "values": {"log_moment_slope_with_log_volume": null, "hydrostatic_bulk_modulus_GPa": 84.6}, "structure": {"cell": {"a": 10.166, "b": 3.645, "c": 8.241, "beta": 120.5}, "sites": [["Nb", "2a", 0, 0, 0], ["V", "2a", 0.3013, 0, 0.3797], ["Sb", "2a", 0.2962, 0, 0.7198], ["Sb", "2a", 0.5587, 0, 0.304], ["Sb", "2a", 0.7493, 0, 0.0869], ["Sb", "2a", 0.9929, 0, 0.6412]], "relaxed_in": "r²SCAN", "starting_structure": "a calculated one from the Open Quantum Materials Database"}, "ground_state": {"method": "r²SCAN", "program": "dft", "energy_above_hull_meV_per_atom": 51, "magnetic_order": "antiferromagnetic", "kind_of_order_is_decided_in_this_method": false}, "notes_on_the_results": {"notes": ["With 2% less and more volume (steps of 0.02 in ln V), and the shape and atoms relaxed, in the same magnetic order, the pressure changes by +1.82 and −1.57 GPa, which is a bulk modulus of 84.6 GPa. Each 1% of volume changes a by 0.26%, b by 0.41% and c by 0.33%, and the angles too.", "The moments are lost when squeezed, so no slope is given. From the squeezed cell to the stretched one, the integral of the spin density's size is 0.000, 0.163 and 0.248 μB per atom.", "The remaining notes are on the crystal's structure and ground state.", "The magnetic order is undecided, since the lowest states are too close to rank with confidence. Only some starts reach its moments, and DFT often gives such a metal moments that the real one lacks, so this one's may not be real."]}, "run_times": {"this_property": ["r²SCAN relaxation in a fixed cell, 10 runs (12 atoms, 360 k-points, spin-polarised): from 1.8 min (3 steps) to 4.0 min (4 steps) on 16 vCPUs (AMD EPYC), summing to 27 min."]}}